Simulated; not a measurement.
{"formula": "Ba3Te2S", "space_group": "P-3m1", "property": "electric field gradients and quadrupole couplings", "method": {"name": "r²SCAN+rVV10", "program": "dft", "known_error": "In our tests on 74 crystals, 83 quadrupole couplings of various elements lay typically 10% from the measured ones, and within 25% four times in five, though small ones can be far off."}, "notes": ["The gradients are for atoms at rest. Vzz is the tensor's principal value of largest size. A coupling is the size of eQVzz/h, for the isotope's tabulated quadrupole moment Q (Stone, IAEA, INDC(NDS)-0833, 2021). A site's number counts its element's sites in the structure's order.", "Spin–orbit coupling is left out, which can move the gradients at and beside Te. In our tests it moved some heavy elements' by next to nothing, and Bi's in Bi₂Se₃ by over half.", "The remaining notes are on the crystal's structure and ground state.", "The gap in r²SCAN+rVV10 is typically 20 to 30% too narrow, by our tests.", "With spin–orbit coupling a gap in r²SCAN+rVV10 is usually too narrow, so it needn't be nearer the real one than the gap without."], "values": {"sites": {"Ba1": {"Vzz_1e21_V_per_m2": -1.88, "asymmetry": 0.0, "isotope": "137Ba", "quadrupole_coupling_size_MHz": 10.7, "highest_NQR_line_MHz": 5.37}, "Ba2": {"Vzz_1e21_V_per_m2": 1.81, "asymmetry": 0.0, "isotope": "137Ba", "quadrupole_coupling_size_MHz": 10.3, "highest_NQR_line_MHz": 5.16}, "Te": {"Vzz_1e21_V_per_m2": 2.68, "asymmetry": 0.0}, "S": {"Vzz_1e21_V_per_m2": -1.1, "asymmetry": 0.0, "Vzz_axis": "along c", "isotope": "33S", "quadrupole_coupling_size_MHz": 1.84, "highest_NQR_line_MHz": 0.92}}}, "structure": {"cell": {"a": 4.8, "c": 11.829}, "sites": [["Ba", "1a", 0, 0, 0], ["Ba", "2d", "1/3", "2/3", 0.3535], ["Te", "2d", "1/3", "2/3", 0.8234], ["S", "1b", 0, 0, 0.5]], "relaxed_in": "r²SCAN+rVV10", "starting_structure": "a calculated one from the Open Quantum Materials Database"}, "ground_state": {"method": "r²SCAN+rVV10", "program": "dft", "energy_above_hull_meV_per_atom": 28, "magnetic_order": "none"}, "notes_on_the_results": {"notes": ["By Löwdin's projections, S's p orbital along the axis of Vzz holds 1.64 electrons, and the two across it 1.62 each on average. These counts move charge from anions to cations, so they compare only between sites with like neighbours, and to about 0.03 electron. In our tests an imbalance of under 0.2 electron followed the gradient poorly."]}, "run_times": {"this_property": ["r²SCAN+rVV10 single point with electric field gradients (6 atoms, 243 k-points): 11 s on 4 vCPUs (AMD EPYC).", "r²SCAN+rVV10 single point (6 atoms, 243 k-points): 12 s on 4 vCPUs (AMD EPYC).", "Together these used 92 vCPU-seconds."]}}